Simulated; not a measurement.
{"formula": "CaLaFe2O6", "space_group": "P2_1/m", "property": "electric field gradients and quadrupole couplings", "method": {"name": "r²SCAN+U (U = 2.5 eV on Fe)", "program": "dft", "known_error": "In our tests on 74 crystals, none a known magnet or with a U, 83 quadrupole couplings lay typically 10% from the measured ones, but small ones can be far off, and in four salts with nearly degenerate d orbitals Fe's Mössbauer splittings were mostly 1.6 to 3 times too large."}, "notes": ["The gradients are for atoms at rest. Vzz is the tensor's principal value of largest size. A coupling is the size of eQVzz/h, for the isotope's tabulated quadrupole moment Q (Stone, IAEA, INDC(NDS)-0833, 2021). A site's number counts its element's sites in the structure's order.", "The remaining notes are on the crystal's structure and ground state.", "r²SCAN+U can choose the wrong magnetic order, or give one to a crystal that really has none."], "caution": "Some of these results are doubtful; see the notes after them.", "values": {"sites": {"Ca": {"Vzz_1e21_V_per_m2": -3.03, "asymmetry": 0.32, "isotope": "43Ca", "quadrupole_coupling_size_MHz": 2.99, "highest_NQR_line_MHz": 0.635}, "La": {"Vzz_1e21_V_per_m2": 5.85, "asymmetry": 0.81, "Vzz_axis": "at 80° to its shortest bond (to O)", "isotope": "139La", "quadrupole_coupling_size_MHz": 29.2, "highest_NQR_line_MHz": 5.8}, "Fe1": {"Vzz_1e21_V_per_m2": -7.59, "asymmetry": 0.22}, "Fe2": {"Vzz_1e21_V_per_m2": 7.86, "asymmetry": 0.05}, "O1": {"Vzz_1e21_V_per_m2": 10.7, "asymmetry": 0.16, "isotope": "17O", "quadrupole_coupling_size_MHz": 6.62, "highest_NQR_line_MHz": 1.98}, "O2": {"Vzz_1e21_V_per_m2": 5.79, "asymmetry": 0.12, "isotope": "17O", "quadrupole_coupling_size_MHz": 3.58, "highest_NQR_line_MHz": 1.07}, "O3": {"Vzz_1e21_V_per_m2": 10.7, "asymmetry": 0.1, "isotope": "17O", "quadrupole_coupling_size_MHz": 6.65, "highest_NQR_line_MHz": 1.99}, "O4": {"Vzz_1e21_V_per_m2": 10.5, "asymmetry": 0.1, "isotope": "17O", "quadrupole_coupling_size_MHz": 6.49, "highest_NQR_line_MHz": 1.94}}}, "structure": {"cell": {"a": 5.468, "b": 7.714, "c": 5.47, "beta": 90.18}, "sites": [["Ca", "2e", 0.0114, 0.25, 0.467], ["La", "2e", 0.4972, 0.25, 0.9742], ["Fe", "2a", 0, 0, 0], ["Fe", "2d", 0.5, 0, 0.5], ["O", "2e", 0.5767, 0.25, 0.4962], ["O", "2e", 0.938, 0.25, 0.0274], ["O", "4f", 0.2268, 0.0448, 0.7169], ["O", "4f", 0.2863, 0.0288, 0.2187]], "relaxed_in": "r²SCAN+U (U = 2.5 eV on Fe)", "starting_structure": "a calculated one from the Open Quantum Materials Database"}, "ground_state": {"method": "r²SCAN+U", "program": "dft", "energy_above_hull_meV_per_atom": 8, "magnetic_order": "ferrimagnetic"}, "notes_on_the_results": {"notes": ["At Ca, Fe1, Fe2, O1, O2, O3 and O4, a coarser mesh of k-points may change the gradient by up to a quarter, or by 0.04 × 10²¹ V/m² where it is small.", "The gradients are those of the magnetic state, whose order, uneven filling of the orbitals or slight distortion can give a site a gradient or an asymmetry that the structure's symmetry forbids. Where it makes a site's atoms differ, the largest is given. Vzz runs from −7.59 to +2.91 at Fe1, from −0.93 to +7.86 at Fe2, from +4.9 to +10.7 at O3 and from +4.4 to +10.5 at O4. An NQR line leaves out the hyperfine field of that order, which would split it.", "Where the asymmetry is near 1, Vzz's sign and axis say little.", "The remaining notes are on the crystal's structure and ground state.", "In its magnetic order, a distortion strains the crystal by up to 0.3% and shifts atoms by up to 0.07 Å, which is averaged out in the structure that is given.", "The electrons with a U may settle in several states, and this is the lowest that a search found in this cell.", "The crystal comes out as a metal with its U, which suits insulators: a U favours moments, and an order of charges or orbitals that would open a gap can be missed."]}, "run_times": {"this_property": ["r²SCAN+U single point with electric field gradients, 2 runs (20 atoms, spin-polarised): 62 s (392 k-points) and 3.8 min (810 k-points) on 16 vCPUs (AMD EPYC)."]}}